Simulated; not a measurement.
{"formula": "CsSnF5", "space_group": "P4/mmm", "property": "relaxed structure and formation energy", "method": {"name": "r²SCAN", "program": "dft", "known_error": "On oxides and halides in our tests, it missed measured formation enthalpies by 0.07 eV per atom and volumes by 1% on average. Its competing phases and elements may have used any of our builds. Put on one zero, their energies agreed within 0.13 meV per atom in nine of ten, but about one magnetic run in fifty ended in another state."}, "notes": ["A learned potential took the relaxation's first steps, and DFT finished it. No distortion of lower symmetry was looked for, except any that an order of spins or orbitals brings, so the crystal may be unstable against one.", "The values with spin–orbit coupling rest on a further run, with no atom moved. All the others leave it out.", "The hull is built from a list of measured and predicted phases of these elements, in the same method. Most of those were relaxed by a learned potential and then loosely by DFT, which in a few left the potential's cell as it was.", "A label such as F1 counts that element's sites, in the structure's order.", "The formation energy is relative to bcc Cs, grey Sn and F₂ molecules.", "The gap of a halide in r²SCAN is typically 25 to 35% too narrow, by our tests."], "values": {"formation_energy_eV_per_atom": -2.888, "energy_above_hull_meV_per_atom": 9, "cohesive_energy_eV_per_atom": 4.08, "band_gap_eV": 5.66, "gap_is_direct": true, "least_direct_gap_eV": 5.66, "density_g_per_cm3": 3.91, "volume_Å3_per_atom": 21.04, "magnetic_order": "none", "formation_energy_with_spin_orbit_eV_per_atom": -2.884, "band_gap_with_spin_orbit_eV": 5.66, "least_direct_gap_with_spin_orbit_eV": 5.66, "dimensions_of_bonding": 3, "is_polar": false, "nearest_neighbours_Å": {"Sn–F": 1.94, "Cs–F": 3.08}, "neighbours": {"Cs": "8 F at 3.08 Å [distorted CsF₈ cube]", "Sn": "6 F (4 at 1.94 and 2 at 2.06 Å) [SnF₆ octahedron]", "F1": "2 Sn at 2.06 Å (180° apart)", "F2": "1 Sn at 1.94 Å and 2 Cs at 3.08 Å"}, "lowest_mixture_of_other_formulas": [{"formula": "Cs2SnF6", "space_group": "P-3m1", "share_of_atoms": 0.643, "formation_energy_eV_per_atom": -3.016, "structure_is_from": "the Materials Project"}, {"formula": "SnF4", "space_group": "I4/mmm", "share_of_atoms": 0.357, "formation_energy_eV_per_atom": -2.623, "structure_is_from": "the Materials Project"}], "energy_above_that_mixture_meV_per_atom": -12}, "structure": {"cell": {"a": 5.974, "c": 4.126}, "sites": [["Cs", "1a", 0, 0, 0], ["Sn", "1d", 0.5, 0.5, 0.5], ["F", "1c", 0.5, 0.5, 0], ["F", "4k", 0.2703, 0.2703, 0.5]], "relaxed_in": "r²SCAN", "before_relaxation": {"source": "a calculated one from the Alexandria database", "space_group": "P4/mmm", "cell": {"a": 6.058, "c": 4.198}, "sites": [["Cs", "1a", 0, 0, 0], ["Sn", "1d", 0.5, 0.5, 0.5], ["F", "1c", 0.5, 0.5, 0], ["F", "4k", 0.2699, 0.2699, 0.5]]}}, "notes_on_the_results": {"notes": ["Through its 6 F, Sn shares corners with 2 Sn (Sn–F–Sn 180°). That count leaves out Cs.", "The crystal lies 9 meV per atom above another structure of this formula, one from our own calculations in space group Cc. That structure has a formation energy of −2.897 eV per atom and 19.1 Å³ per atom, and is listed with 14 atoms in its primitive cell. On its own mesh of k-points, that structure's gap is 5.8 eV in r²SCAN.", "No moments survive from a start with parallel spins.", "The band gap is direct, at Γ. The valence bands are as high at Z, to within 0.01 eV."]}, "run_times": {"relaxation_and_ground_state": ["The learned potential PET-MAD, first guess at the structure, which DFT may not use (7 atoms): 17 s on 4 vCPUs (Intel Xeon).", "r²SCAN single point, 3 runs (7 atoms): from 7 s (250 k-points) to 9 s (72 k-points, spin-polarised) on 4 vCPUs (Intel Xeon), summing to 24 s.", "r²SCAN relaxation (7 atoms, 72 k-points, 4 steps): 4 s on 4 vCPUs (AMD EPYC 9R45).", "r²SCAN single point with band energies, 2 runs (7 atoms, 72 k-points): 8 s (bands at 12 k-points) and 10 s (bands at 67 k-points) on 4 vCPUs (Intel Xeon).", "r²SCAN+SOC single point with band energies (7 atoms, 48 k-points, bands at 10 k-points): 10 s on 4 vCPUs (Intel Xeon 6975P-C).", "Together these used 4.9 vCPU-minutes."]}}